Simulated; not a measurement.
{"formula": "Y2Mo3O12", "space_group": "Pba2", "property": "elastic stiffness", "method": {"name": "r²SCAN, from the stresses under strains of about 1% with the atoms relaxed, at 0 K", "program": "dft", "known_error": "In our tests of r²SCAN on semiconductors and insulators without moments, the bulk modulus was typically 6% from the measured one (167 crystals), and the shear modulus 4%, mostly too high (57)."}, "notes": ["The constants are the independent ones, in Voigt's notation, with x along a and y in the plane of a and b.", "The first three moduli are a polycrystal's, as Hill's means of Reuss's and Voigt's bounds, and they give the sound speeds and the Debye temperature. The hydrostatic bulk modulus is a single crystal's, in the limit of zero pressure. The minimum conductivity is Cahill's estimate of what vibrations alone would carry in the same solid fully disordered, at high temperature, and isn't the crystal's.", "An elastically stable crystal can still have unstable vibrations.", "The remaining notes are on the crystal's structure and ground state.", "A real form can lie above another if it is made at high pressure or temperature. DFT can also misrank two forms, as r²SCAN puts rutile above anatase, and hcp Co above bcc.", "In a wide-gap oxide of Ti, V, Nb, Ta, Mo or W, the gap in r²SCAN is typically 0 to 15% below the measured edge of absorption, by our tests."], "caution": "The crystal's structure or ground state is in some doubt; see the notes after the results.", "values": {"bulk_modulus_GPa": 47.1, "shear_modulus_GPa": 31.7, "young_modulus_GPa": 77.6, "poisson_ratio": 0.23, "elastically_stable": true, "elastic_constants_GPa": {"C11": 75.1, "C12": 15.9, "C13": 31.2, "C22": 86.9, "C23": 33.3, "C33": 114, "C44": 30.2, "C55": 29.6, "C66": 34.5}, "density_g_per_cm3": 3.86, "hydrostatic_bulk_modulus_GPa": 45.6, "bulk_modulus_bounds_GPa": [45.6, 48.6], "shear_modulus_bounds_GPa": [31.4, 31.9], "universal_anisotropy_index": 0.15, "bulk_over_shear_modulus": 1.49, "young_moduli_along_x_y_z_GPa": [66.0, 76.5, 92.9], "linear_compressibilities_along_x_y_z_per_TPa": [10.1, 8.29, 3.58], "longitudinal_sound_speed_km_per_s": 4.81, "transverse_sound_speed_km_per_s": 2.86, "mean_sound_speed_km_per_s": 3.17, "debye_temperature_K": 370, "minimum_lattice_thermal_conductivity_W_per_m_K": 0.9}, "measured": ["Measured on Y2(MoO4)3 (tetragonal, P-421m): density 4.79 g/cm³."], "structure": {"cell": {"a": 10.319, "b": 10.353, "c": 10.601}, "sites": [["Y", "4c", 0.0067, 0.1876, 0], ["Y", "4c", 0.1878, 0.5038, 0.4744], ["Mo", "4c", 0.0026, 0.7937, 0.38], ["Mo", "4c", 0.205, 0.5119, 0.0936], ["Mo", "4c", 0.2422, 0.7563, 0.7368], ["O", "4c", 0.0065, 0.3726, 0.4284], ["O", "4c", 0.0224, 0.1951, 0.2166], ["O", "4c", 0.1188, 0.1168, 0.4566], ["O", "4c", 0.1141, 0.3854, 0.0278], ["O", "4c", 0.122, 0.8291, 0.8306], ["O", "4c", 0.1279, 0.9945, 0.0476], ["O", "4c", 0.1446, 0.1807, 0.837], ["O", "4c", 0.1546, 0.665, 0.0419], ["O", "4c", 0.1589, 0.8475, 0.4185], ["O", "4c", 0.1695, 0.6421, 0.6363], ["O", "4c", 0.1823, 0.3746, 0.6427], ["O", "4c", 0.1921, 0.5105, 0.2583]], "relaxed_in": "r²SCAN", "starting_structure": "a measured one from the Crystallography Open Database"}, "ground_state": {"method": "r²SCAN", "program": "dft", "energy_above_hull_meV_per_atom": 7, "magnetic_order": "none"}, "notes_on_the_results": {"notes": ["The remaining notes are on the crystal's structure and ground state.", "The crystal lies 7 meV per atom above another structure of this formula, one built by analogy with a form of Sm₂Mo₃O₁₂, in space group C2/c."]}, "run_times": {"this_property": ["r²SCAN relaxation in a fixed cell for the elastic constants, 7 runs (68 atoms, 3×3×3 k-mesh): from 1.8 min (3 steps) to 3.6 min (6 steps) on 16 vCPUs (AMD EPYC), summing to 20 min."]}}